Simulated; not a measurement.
{"formula": "C18H13N5", "space_group": "P-1", "property": "spin–orbit splittings at the band edges", "method": {"name": "r²SCAN with spin–orbit coupling", "program": "dft", "known_error": "In our tests on 11 semiconductors with no atom heavier than tellurium, r²SCAN's split-off energies were typically 5% under the measured ones (in Carrier and Wei, arXiv:cond-mat/0403409), while its gaps are usually too narrow, and its spin splittings have had only one test against measurement (Sakano et al., arXiv:1205.3005)."}, "notes": ["The bands, and so the gap, were made self-consistent with spin–orbit coupling, with no atom moved.", "The crystal has an inversion, which with time reversal keeps every level twofold, so no band's spins are split.", "Coordinates of k are in the reciprocal axes of the conventional cell."], "caution": "The crystal's structure or ground state is in some doubt; see the notes after the results.", "values": {"r²SCAN_gap_without_the_coupling_eV": 0.87, "r²SCAN_gap_with_the_coupling_eV": 0.88, "valence_top_at": "near k = (0.5, 0.17, −0.33)", "conduction_bottom_at": "near k = (−0.42, 0.17, 0.58)", "valence_spin_splitting_meV": 0, "valence_spin_splitting_coefficient_α_eV_Å": 0, "conduction_spin_splitting_meV": 0, "conduction_spin_splitting_coefficient_α_eV_Å": 0}, "structure": {"cell": {"a": 7.183, "b": 7.982, "c": 13.147, "alpha": 74.28, "beta": 88.42, "gamma": 80.87}, "sites": [["C", "2i", -0.0046, 0.1262, 0.2487], ["C", "2i", 0.0004, 0.4369, 0.2324], ["C", "2i", 0.0389, 0.2921, 0.191], ["C", "2i", 0.0371, 0.9786, 0.2068], ["C", "2i", 0.0806, 0.5833, 0.6683], ["C", "2i", 0.0872, 0.8928, 0.6525], ["C", "2i", 0.121, 0.4366, 0.6254], ["C", "2i", 0.1248, 0.7484, 0.6109], ["C", "2i", 0.1226, 0.3112, 0.0901], ["C", "2i", 0.2096, 0.7679, 0.5103], ["C", "2i", 0.3211, 0.7873, 0.9619], ["C", "2i", 0.3913, 0.4007, 0.3573], ["C", "2i", 0.402, 0.059, 0.8417], ["C", "2i", 0.4011, 0.2188, 0.3809], ["C", "2i", 0.4581, 0.7848, 0.7891], ["C", "2i", 0.4525, 0.4898, 0.259], ["C", "2i", 0.474, 0.5998, 0.8136], ["C", "2i", 0.4737, 0.1266, 0.3094], ["H", "2i", 0.0333, 0.5641, 0.1884], ["H", "2i", 0.1222, 1.0196, 0.6093], ["H", "2i", 0.2241, 0.8788, 0.9938], ["H", "2i", 0.25, 0.677, 0.9605], ["H", "2i", 0.3171, 0.1143, 0.8982], ["H", "2i", 0.3358, 0.472, 0.4135], ["H", "2i", 0.3525, 0.147, 0.4566], ["H", "2i", 0.3578, 0.1399, 0.7626], ["H", "2i", 0.4276, 0.526, 0.889], ["H", "2i", 0.444, 0.7363, 1.0152], ["H", "2i", 0.4402, 0.6322, 0.2383], ["H", "2i", 0.4492, 0.9329, 0.1463], ["H", "2i", 0.477, 0.9855, 0.3306], ["N", "2i", 0.0735, 0.8584, 0.1726], ["N", "2i", 0.1547, 0.3173, 0.5903], ["N", "2i", 0.1881, 0.3257, 0.0074], ["N", "2i", 0.2756, 0.7842, 0.4277], ["N", "2i", 0.3724, 0.8784, 0.8563]], "relaxed_in": "r²SCAN+rVV10", "starting_structure": "a measured one from the Crystallography Open Database"}, "ground_state": {"method": "r²SCAN+rVV10", "program": "dft", "energy_above_hull_meV_per_atom": 294, "magnetic_order": "none"}, "notes_on_the_results": {"notes": ["Without the coupling, neither edge is a threefold level that lies clear of the other bands, so no split-off energy is given.", "The remaining notes are on the crystal's structure and ground state.", "In our tests on crystals of molecules, so narrow a gap in r²SCAN+rVV10 was typically 25 to 40% narrower than HSE06's, which may itself be too narrow."]}, "run_times": {"this_property": ["r²SCAN single point, 2 runs (72 atoms): 13 s (18 k-points) and 39 s (72 k-points) on 16 vCPUs (Intel Xeon).", "r²SCAN single point with band energies, 2 runs (72 atoms, 32 k-points): 33 s (bands at 24 k-points) and 1.8 min (bands at 141 k-points) on 16 vCPUs (Intel Xeon).", "r²SCAN+SOC single point with band energies (72 atoms, 24 k-points, with a search for the band edges over many further k-points): 86 s on 16 vCPUs (Intel Xeon).", "Together these used 74 vCPU-minutes."]}}